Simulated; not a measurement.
{"formula": "ZrSb", "space_group": "P6_3/mmc", "property": "Bader charges", "method": {"name": "r²SCAN+rVV10, with Bader's analysis of the density", "program": "our DFT code", "known_error": "In our tests on over 100 crystals, our DFT code's and VASP's mean charges of an element differed by 0.01 e in the median, and by about 0.3 e at most, in perchlorates, where our DFT code's match a calculation with all the electrons."}, "notes": ["A Bader charge is not an oxidation state: in a salt it's usually smaller, and in an alloy it also counts how the atoms share the space.", "Our own script averages the atoms' charges, and gives any maximum of the density on a bond between two like atoms of a non-metal or metalloid to those atoms.", "Electrons between the atoms, as in an electride, count as an atom's unless the density has a maximum there.", "The values leave out spin–orbit coupling."], "values": {"mean_charges_e": {"Zr": 1.43, "Sb": -1.43}, "mean_basin_volumes_Å3": {"Zr": 16.4, "Sb": 34.2}}, "structure": {"cell": {"a": 4.148, "c": 6.785}, "sites": [["Zr", "2a", 0, 0, 0], ["Sb", "2c", "1/3", "2/3", 0.25]], "relaxed_in": "r²SCAN+rVV10", "starting_structure": "a calculated one from the Alexandria database"}, "ground_state": {"method": "r²SCAN+rVV10", "program": "our DFT code", "energy_above_hull_meV_per_atom": 33, "magnetic_order": "none"}, "notes_on_the_results": {"notes": ["The remaining notes are on the crystal's structure and ground state.", "The crystal lies 33 meV per atom above another structure of this formula, one from the Materials Project in space group Cmcm."]}, "run_times": {"this_property": ["Our DFT code, r²SCAN+rVV10 single point with Bader charges (4 atoms, 2,560 k-points): 23 s on 4 vCPUs (Intel Xeon)."]}}